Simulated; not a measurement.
{"formula": "NbMnRuGe", "space_group": "F-43m", "property": "Bader charges", "method": {"name": "r²SCAN, with Bader's analysis of the density", "program": "our DFT code", "known_error": "In our tests on over 100 crystals, our DFT code's and VASP's mean charges of an element differed by 0.01 e in the median, and by about 0.3 e at most, in perchlorates, where our DFT code's match a calculation with all the electrons."}, "notes": ["A Bader charge is not an oxidation state: in a salt it's usually smaller, and in an alloy it also counts how the atoms share the space.", "Our own script averages the atoms' charges, and gives any maximum of the density on a bond between two like atoms of a non-metal or metalloid to those atoms.", "Electrons between the atoms, as in an electride, count as an atom's unless the density has a maximum there."], "values": {"mean_charges_e": {"Nb": 1.14, "Mn": -0.01, "Ru": -0.93, "Ge": -0.2}, "mean_basin_volumes_Å3": {"Nb": 12.6, "Mn": 11.8, "Ru": 16.7, "Ge": 14.2}}, "structure": {"cell": {"a": 6.043}, "sites": [["Nb", "4a", 0, 0, 0], ["Mn", "4c", 0.25, 0.25, 0.25], ["Ru", "4d", 0.75, 0.75, 0.75], ["Ge", "4b", 0.5, 0.5, 0.5]], "relaxed_in": "r²SCAN", "starting_structure": "a calculated one from the Open Quantum Materials Database"}, "ground_state": {"method": "r²SCAN", "program": "our DFT code", "energy_above_hull_meV_per_atom": 156, "magnetic_order": "none"}, "run_times": {"this_property": ["Our DFT code, r²SCAN single point with Bader charges (4 atoms, 16×16×16 k-mesh): 20 s on 4 vCPUs (AMD EPYC)."]}}